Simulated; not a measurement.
{"fragment": "cyclo[CH(SiH)CHCHCHCH]", "formula": "SiC5H6", "face": "CoSi₂(110)", "about": "Part of a network of reactions for the thermal atomic layer deposition of CoSi2 on itself. The slab was cut from the crystal at rev-vdW-DF2's lattice (a = 5.349 Å), and is 7.6 Å thick, with its lowest 60% of atoms held and Co and Si outermost. In rev-vdW-DF2 its surface energy is 16% above that of the lowest face that was tried, (111), at chemical potentials midway between those of the film's equilibria with its two neighbouring solids. In rev-vdW-DF2's tests of this slab with Cl, CO and an adatom, a finer k-mesh than the energies' moved an energy of adsorption by up to 0.03 eV (1.8%), a wider cell (where the site was the same) by 0.02 eV (1.3%), and more held layers by 0.03 eV (1.8%), where the percentages are of those energies' mean size.", "method": "Plane-wave PAW DFT. rev-vdW-DF2 made the structures and vibrations, from starts that learned potentials proposed, and r²SCAN+rVV10, optB88-vdW and RPBE are single points on those structures. optB88-vdW is close kin to rev-vdW-DF2, so their agreement shows little, and RPBE has no dispersion, so it binds large fragments too weakly. A star marks what is adsorbed. Each fragment is alone in its cell on a clean face, where a film that grows is crowded and rough. Energies are electronic, with no zero-point energy unless they say so. The slab is Co30Si60, with its lowest 54 atoms held, in a cell of 1.21 nm² by 25 Å, with a dipole correction. Its k-mesh is 2×2 shifted for structures and 3×3 shifted for energies, which are extrapolated from a Gaussian smearing of 0.2 eV. Each energy had a search for lower electronic states. rev-vdW-DF2's also tested for a magnet, and the other methods have spin only where it found one. Free molecules and solids were relaxed in rev-vdW-DF2 too, in cells and meshes of their own, and each method has one cutoff for them and the slab. Atoms count as bonded within 1.22 times the sum of their covalent radii plus 0.1 Å, and hollows of different stacking aren't told apart. Wavenumbers are with the slab held still, so by the reduced mass the stretch of a bond to one of its atoms is too low, by up to about half where that atom is much the lighter.", "search": "The learned potential PET-MAD relaxed 112 starts, which were made by docking it at random sites. It then tried 96 changes to the lowest. Another learned potential relaxed 144 more starts. DFT relaxed 5 of the proposed structures.", "known_errors": ["Against 9 binding energies of H, O and small molecules on Ru, Rh and Ir, derived from measurements, the mean absolute error was 0.33 eV (29% of the mean size) in rev-vdW-DF2, 0.49 (43%) in r²SCAN+rVV10, 0.33 (29%) in optB88-vdW and 0.29 (25%) in RPBE. In rev-vdW-DF2, all of them were too strong. RPBE's error is mostly that of NH₃ and two alkanes, which it binds too weakly or not at all. In rev-vdW-DF2, 7 differences between them of over 0.2 eV (0.61 on average) were 25% off, and 100% had the right sign. So rev-vdW-DF2 missed our pass mark (0.2 eV and 25%, with differences under 50% off and 85% right in sign). Trends between faces are barely tested. No measured case had a halogen, a precursor or a large ligand, or was on Mo or a compound.", "A random 75 early fragments were searched again, about three times as hard and from another seed. In rev-vdW-DF2 that found a state over 0.1 eV lower (3% of a mean formation energy) in 6 of them, by at most 0.8 eV. The larger ones among them had had about 50 to 65 starts on PET-MAD, where later ones have 112."], "first_starts_that_became_something_else_on_PET-MAD": {"[CH]1[CH][CH]2[SiH][CH]2[CH]1*": 21, "[CH]1[CH][CH]2[CH]3[CH]1[SiH]23*": 3, "cyclo[CH(Si)CHCHCHCH]* + H*": 3, "cyclo[CCH(SiH)CHCHCH]* + H*": 2, "others": 4}, "formation_energy_eV": {"reaction": "SiH4(g) + 5 CH4(g) → cyclo[CH(SiH)CHCHCHCH]* + 9 H2(g)", "rev-vdW-DF2": 4.47, "r²SCAN+rVV10": 4.92, "optB88-vdW": 4.64, "RPBE": 6.56, "range": "2.09 eV, 41% of their mean size (0.45 eV without RPBE)", "signs": "agree"}, "in_rev-vdW-DF2": {"bonded": "Si to 1 Co and 1 Si; C to 1 Si (×2); C to 1 Co (×2)", "bonds_to_the_slab_Å": {"Si1–Co(s)": [2.25], "Si1–Si(s)": [2.34], "C5–Si(s)": [1.98], "C7–Co(s)": [2.11], "C9–Co(s)": [2.1], "C11–Si(s)": [1.99]}, "own_bonds_Å": {"Si1–H2": 1.5, "Si1–C3": 1.9, "C3–C5": 1.55, "C5–C7": 1.52, "C7–C9": 1.41, "C3–C11": 1.55, "C9–C11": 1.51}, "bader_charge_e": -0.95, "bader_charges_e": {"Si1": 1.45, "C3": -0.62, "C5": -0.53, "C7": -0.13, "C9": -0.13, "C11": -0.52}, "work_function_eV": {"clean": 5.09, "with_it": 4.43}, "d_band_centre_of_the_bonded_atoms_when_clean_eV": -1.17, "largest_move_of_a_slab_atom_Å": 0.31, "poses_and_their_eV_above_it_on_the_structures_mesh": [["Si to 1 Co and 1 Si; C to 1 Si (×2); C to 1 Co (×2)", 0.0], ["Si to 1 Co and 1 Si; C to 1 Si (×2)", 0.04], ["Si to 1 Co and 1 Si; C to 1 Co (×3); C to 1 Si", 0.22], ["Si to 1 Co and 1 Si; C to 1 Co (×2); C to 1 Si", 0.3]], "structure_Å": "Si1 0.00 0.00 1.73; H2 0.80 -0.13 3.00; C3 -1.81 -0.27 2.24; H4 -1.76 -0.23 3.35; C5 -3.01 0.66 1.90; H6 -3.02 1.56 2.54; C7 -4.19 -0.26 2.09; H8 -5.14 0.08 2.50; C9 -3.79 -1.61 2.11; H10 -4.39 -2.41 2.54; C11 -2.30 -1.71 1.92; H12 -1.81 -2.46 2.57; Co(s) 1.08 0.91 -0.01; Si(s) 0.54 -1.50 0.02; Si(s) -3.40 1.25 0.05; Co(s) -4.24 -1.05 0.13; Si(s) -2.14 -2.38 0.06"}, "run_times": ["a search for a fragment's poses with the learned potential PET-MAD (102 atoms): 1,396 s on 16 vCPUs (Intel Xeon).", "relaxations with a learned potential, and not DFT (102 atoms): 26 s on one shared H100.", "rev-vdW-DF2 relaxation of a slab, 6 runs (90 to 102 atoms): 25 to 219 s each on 16 vCPUs (AMD EPYC, Intel Xeon).", "rev-vdW-DF2 single point on a slab, with a search for lower electronic states, 4 runs (90 to 102 atoms): 59 to 880 s each on 16 vCPUs (AMD EPYC, Intel Xeon).", "r²SCAN+rVV10 single point on a slab, with a search for lower electronic states, 2 runs (90 to 102 atoms): 132 to 210 s each on 16 vCPUs (AMD EPYC).", "optB88-vdW single point on a slab, with a search for lower electronic states, 2 runs (90 to 102 atoms): 53 to 154 s each on 16 vCPUs (AMD EPYC, Intel Xeon).", "RPBE single point on a slab, with a search for lower electronic states, 2 runs (90 to 102 atoms): 38 to 48 s each on 16 vCPUs (AMD EPYC).", "rev-vdW-DF2 force constants of an adsorbate by finite differences in the DFT code, 2 runs (102 atoms): 1,006 to 1,196 s each on 16 vCPUs (AMD EPYC, Intel Xeon)."]}